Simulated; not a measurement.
{"formula": "VRu2Ir", "space_group": "P1", "property": "band gap", "method": {"name": "HSE06, without phonons or spin–orbit coupling", "program": "dft", "known_error": "In our tests HSE06 closed several narrow gaps, of up to 0.3 eV, and an optical one of 0.75 eV. A zero can also be false where the real crystal has a lower symmetry."}, "values": {"band_gap_eV": 0.0, "band_gap_with_spin_orbit_eV": null}, "structure": {"cell": {"a": 5.068, "b": 5.083, "c": 5.385, "alpha": 106, "beta": 105.36, "gamma": 115.17}, "sites": [["V", "1a", 0, 0, 0], ["V", "1a", 0.4426, 0.9154, 0.3565], ["Ru", "1a", 0.0077, 0.9926, 0.4957], ["Ru", "1a", 0.4317, 0.922, 0.8523], ["Ru", "1a", 0.5052, 0.49, 0.4951], ["Ru", "1a", 0.9278, 0.4142, 0.3383], ["Ir", "1a", 0.5104, 0.5002, 0.0086], ["Ir", "1a", 0.9324, 0.4233, 0.8493]], "relaxed_in": "r²SCAN", "starting_structure": "a calculated one from the Open Quantum Materials Database"}, "ground_state": {"method": "r²SCAN", "program": "dft", "energy_above_hull_meV_per_atom": 6, "band_gap_eV": 0.0, "band_gap_with_spin_orbit_eV": 0.0, "magnetic_order": "none"}, "notes_on_the_results": {"notes": ["HSE06 with spin–orbit coupling wasn't run, since so plain a metal would have no gap with it either."]}, "run_times": {"this_property": ["HSE06 single point with band energies (8 atoms, 150 k-points, bands at 16 k-points): 35 s on 16 vCPUs (AMD EPYC)."]}}